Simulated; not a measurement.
{"title": "F₂ breaking the last Si–N back bond of (*N)SiF₃, on amorphous Si₃N₄ with 4.3 F and 4.3 NH per nm² (after 2 HF), at site 1", "sort": "cleavage of the last back bond", "process": "chemical etching, by neutral molecules or atoms in a vacuum, with no ions, light or solvent", "equation": "(*N)SiF₃ + F₂(g) → *NF + SiF₄(g)", "notation": "A star marks an atom that is bound to the rest of the solid, a dot a dangling bond, and (g) one molecule or atom in the gas.", "surface": "amorphous Si₃N₄ with 4.3 F and 4.3 NH per nm². The surface had already been through (*N)₃SiF + HF(g) → (*N)₂SiF₂ + *NH. Then came (*N)₂SiF₂ + HF(g) → (*N)SiF₃ + *NH. Each earlier step gave the lowest such product that a search found, whatever its barrier. The values are those of this slab's site 1 alone, and a glass's other sites can differ widely, even with the same formula.", "molecules": ["F₂, fluorine"], "series": [{"series": "A molecule breaks one of a surface atom's bonds (the proton's relay: none; the surface: amorphous Si₃N₄ with 4.3 F and 4.3 NH per nm²; the site: 1; the bond: to *N (a back bond); the atom's end groups: F₃; the atom's bonds to the solid: 1; the earlier steps: 2 × HF)", "what_changes": "the etchant", "here": "F₂"}, {"series": "A molecule breaks one of a surface atom's bonds (the etchant: F₂; the proton's relay: none; the atom's end groups: F₃; the atom's bonds to the solid: 1; the earlier steps: 2 × HF; the kind of bond: one to the solid)", "what_changes": "the surface and its site", "here": "amorphous Si₃N₄ with 4.3 F and 4.3 NH per nm²; site 1; (*N)SiF₃; bond to *N (a back bond)"}, {"series": "A molecule breaks one of a surface atom's bonds (the etchant: F₂; the proton's relay: none; the surface: amorphous Si₃N₄ with 4.3 F and 4.3 NH per nm²; the site: 1; the atom's end groups at first: F; the kind of bond: one to the solid; the earlier steps' gas: HF)", "what_changes": "the number of earlier steps on that atom", "here": "2, (*N)SiF₃, bond to *N (a back bond)"}], "method": {"slab": "The slab was cut from a glass that learned NEP potentials quenched from the melt, and that r²SCAN+rVV10 relaxed to zero stress. Its lower part is held, and the cut bonds there are capped with H. The learned PET-MAD-S 1.6 annealed both the glass and the slab's top, and r²SCAN+rVV10 then chose among several forms. For this record DFT relaxed all but the 39 held atoms of the slab's 99 (Si₃₁N₄₁H₂₀F₇), in a periodic cell of 10.73 by 10.87 Å at 87° (1.16 nm²) that is 22.5 Å high. The cell's sides and the held atoms' places were set beforehand, with our DFT code, another plane-wave PAW code.", "dft": "Plane-wave PAW DFT in VASP 6.6.1, with a cutoff of 500 eV, the Γ point alone, Gaussian smearing of 0.01 eV and a dipole correction. Each gas is one molecule in a box, at the same cutoff. The PAW datasets are VASP's F_GW_new, H_GW, N_GW_new and Si, whose projectors are applied in real space on slabs. Structures were converged on r²SCAN+rVV10's own forces, to 0.03 eV/Å unless a doubt says otherwise, by our optimiser, in which a learned potential only chooses the next point. Each energy is then a single point from a fresh start, with its total moment held at a whole number. Where a closed shell on a slab had orbitals that polarise easily, or a narrow gap, a start with opposed moments was tried too, and a triplet if that won, if the gap was narrow or, in r²SCAN+rVV10, if one atom had filled and empty levels close together. A molecule with a small gap was tried at other total moments. Other methods began from r²SCAN+rVV10's moments, and on a slab kept an open shell's total. The lowest state is given, and that search can miss a lower one. The values in HSE06-D3(BJ), rev-vdW-DF2 and RPBE are such single points on r²SCAN+rVV10's structures, and not those methods' own minima or saddles. RPBE has no dispersion term, so can put a state that dispersion binds, as it does a large adsorbed molecule, far too high. Short launches in RPBE start each run, seed its spins, and print the charges of r²SCAN+rVV10's orbitals, which they then hold still. Their energies and forces, of which VASP can warn, aren't used. HSE06's exact exchange is on VASP's coarser grid (PRECFOCK = Fast), which by an estimate puts about 1% of such cases off by 0.02 to 0.05 eV, or over 10% of a small value.", "search": "Paths were searched with the potential PET-MAD (PET-MAD-S 1.6, learned from r²SCAN without spin), with D3(BJ) added. From 1 choice of reacting atoms it relaxed 80 poses with the bonds half made, tried to climb from 16 of them to saddles, and drove the bonds from 26 other starts, and found 0 paths. A path, or another reaction altogether, may exist. Beside those counts, a second search from 40 new starts, with another learned potential, offered DFT no further path. Paths that begin after some other reaction were refused. That was so for 30 of the first search's tries, so another reaction may come first. The lowest product was also sought by a second search, from new starts. A further try sought open lines along which to lead the etchant to the bond, but none looked promising in PET-MAD, so DFT followed none.", "zero_point_terms": "They are harmonic, from the vibrations of 9 atoms at and around the reacting bonds, with all the others held. DFT's are from central differences of 0.03 Å, which soften the turning of an X–H, so that a free H₂'s or HF's reads up to about 200i cm⁻¹. "}, "known_errors": ["Where 17 saddles from the same search were set against experiments, mostly for small molecules on silicon and metals, r²SCAN+rVV10's energy from the gas was off by 0.38 eV on average (70% of their mean size), and too low in 16. Against seven measured activation energies of eliminations from silanes, halodisilanes and germanes in the gas, r²SCAN+rVV10 with zero-point terms was off by 0.18 eV on average (8%), and missed our mark on the changes between like reactions (0.28 eV off, or about 100% of their mean size). On those molecules ωB97M-V (7%) and CCSD(T) (5%) met our marks. The highest step of one atom's removal didn't predict the measured activation energies of eight whole etches of Si and SiO₂, and missed our mark. Three of those, all by halogens or their atoms, had a stage for which no path to a stable product was found, and the other five were off by 0.8 eV on average (about 80%). These checks, and any counts of repeated searches, are from calculations in our DFT code, another code. The quickest 26 of 28 steps that were searched afresh in both codes had the same sort of outcome, though in one a search found only a part of the path. Their r²SCAN+rVV10 barriers and other energies differed by a mean 0.018 eV (under 2%), and by at most 0.05 eV but for two reaction energies (0.13 and 0.28 eV), whose searches probably found different products. The other 2 weren't compared.", "In a random 44 steps with a whole barrier, a harder search from another seed moved that by a mean 0.04 eV (3%), and lowered no highest saddle by over 0.05 eV, but in two it found only a barrier 0.3 or 0.5 eV (5 or 48%) higher. Of eight with a partial or stray path, it lowered one by 1.05 eV (75% of those barriers' mean). Of 11 with no barrier, it gave a saddle in one. ", "Energies are electronic ones, extrapolated to no smearing, with no zero-point, thermal or entropy terms and no spin–orbit coupling. They hold for this slab and coverage, and the slab's size wasn't varied for this case.", "A surface that earlier steps prepared may not be in its lowest form. "], "doubts": ["In this step both of the molecule's halves form new bonds. A step in which one atom is taken and the rest escapes as a radical wasn't searched, and may be easier.", "This is one patch of 1.2 nm² of one glass, whose sites differ from each other and from other patches'. Its top has tetrahedra that share an edge, which may be unusually reactive."], "reacting_bonds": {"mechanism_searched": "The reacting Si atom gains F, and the N atom from which it parts gains F.", "where_the_product's_search_began": "directly", "bonds_to_form": ["Si71–F100", "N70–F101"], "bonds_to_break": ["F100–F101", "Si71–N70"]}, "outcome": "No path for this step was found, so the barrier is unknown. The search ended thus: “The search with the potential found no path.” The product is the lowest that a separate search with the potential found, relaxed by DFT.", "values": [{"quantity": "barrier", "definition": "No path was found.", "eV": null}, {"quantity": "reaction energy", "definition": "The energy of the products apart less that of the reactants apart. It's negative where the step releases energy.", "eV": {"r²SCAN+rVV10": -2.9, "HSE06-D3(BJ)": -2.73, "rev-vdW-DF2": -2.85, "RPBE": -3.06}, "agreement": "The slab's 3 methods with dispersion agree on the sign, and span 0.17 eV, or 6% of r²SCAN+rVV10's value. RPBE, without dispersion, has the same sign as r²SCAN+rVV10.", "zero_point_term_to_add_eV": {"r²SCAN+rVV10": 0.02}}], "states": {"about": "All of these are r²SCAN+rVV10's, unless a key names another method. An atom's number is its place in the cell, and a bonded neighbour is any atom within about 1.3 times the sum of the covalent radii, which at a saddle can be a mere contact. A slab's gap and edges are those of the whole thin slab at its k-points, surface states and underside included, so they aren't the material's own. Where a molecule has no bound empty level, its LUMO is a state of its box. The dipole is the whole cell's, and is positive where its positive end is on top. Bader's charges are from VASP's smooth valence density, in basins that critic2 found, and in tests lay up to 0.23 e from those of our DFT code (about 6% of Si's, and 10% of H's). ", "in_order": [{"state": "the surface before the step", "is": "a minimum", "lengths_Å": {"Si71–N70": 1.67}, "bonded_neighbours_Å": {"N70": "Si71 1.67, Si69 1.72, Si60 1.77", "Si71": "F95 1.57, F98 1.58, F96 1.58, N70 1.67"}, "bader_charges_e": {"N70": -2.33, "Si71": 3.25}, "gap_eV": {"r²SCAN+rVV10": 4.21, "HSE06-D3(BJ)": 5.09}, "band_edges_from_the_vacuum_eV": {"r²SCAN+rVV10": {"highest_filled": -6.19, "lowest_empty": -1.98}, "HSE06-D3(BJ)": {"highest_filled": -6.86, "lowest_empty": -1.77}}, "dipole_e_Å": -0.58}, {"state": "the arriving gas", "is": "a molecule of F₂", "lengths_Å": {"F100–F101": 1.4}, "bonded_neighbours_Å": {"F100": "F101 1.40", "F101": "F100 1.40"}, "bader_charges_e": {"F100": 0.0, "F101": 0.0}, "homo_lumo_gap_eV": {"r²SCAN+rVV10": 4.66, "HSE06-D3(BJ)": 7.13}}, {"state": "the surface after the step", "is": "a minimum", "lengths_Å": {"N70–F101": 1.46}, "bonded_neighbours_Å": {"N70": "F101 1.46, Si69 1.75, Si60 1.77", "F101": "N70 1.46"}, "bader_charges_e": {"N70": -1.22, "F101": -0.38}, "gap_eV": {"r²SCAN+rVV10": 4.07, "HSE06-D3(BJ)": 5.1}, "band_edges_from_the_vacuum_eV": {"r²SCAN+rVV10": {"highest_filled": -6.27, "lowest_empty": -2.19}, "HSE06-D3(BJ)": {"highest_filled": -6.93, "lowest_empty": -1.83}}, "dipole_e_Å": -0.61}, {"state": "the leaving gas", "is": "a molecule of SiF₄", "lengths_Å": {"Si71–F100": 1.56}, "bonded_neighbours_Å": {"Si71": "F98 1.56, F96 1.56, F95 1.56, F100 1.56", "F100": "Si71 1.56"}, "bader_charges_e": {"Si71": 3.3, "F100": -0.82}, "homo_lumo_gap_eV": {"r²SCAN+rVV10": 10.5, "HSE06-D3(BJ)": 11.51}}]}, "structures": {"about": "Positions in Å of the reacting groups and the atoms that hold them, with the vacuum along +z. The minima and saddles are r²SCAN+rVV10's. The slab is periodic in its plane, so two bonded atoms may be printed a cell apart.", "the surface before the step": "Si60 4.49 10.63 12.25; Si69 2.21 9.28 12.90; N70 3.29 10.46 13.54; Si71 2.97 11.23 14.99; F95 3.03 10.28 16.24; F96 1.54 11.91 15.01; F98 4.01 12.39 15.22", "the surface after the step": "Si60 4.53 10.64 12.20; Si69 2.19 9.31 12.88; N70 3.23 10.61 13.41; F101 3.78 10.27 14.72"}, "run_times": ["search for the lowest product with the learned potential PET-MAD and D3(BJ), 3 runs (97 to 101 atoms): 308 to 396 s each on 16 vCPUs (AMD EPYC, Intel Xeon).", "r²SCAN+rVV10 relaxation in VASP, with the learned potential PET-MAD choosing the steps, 2 runs (95 to 97 atoms): 328 to 342 s each on 16 vCPUs (AMD EPYC).", "r²SCAN+rVV10 single point in VASP, after a rough start in RPBE, 14 runs (95 to 101 atoms): 145 to 576 s each on 32 vCPUs (AMD EPYC, Intel Xeon).", "r²SCAN+rVV10 relaxation of a molecule in VASP, with the learned potential PET-MAD choosing the steps, 4 runs (2 to 5 atoms): 96 to 136 s each on 8 vCPUs (AMD EPYC, Intel Xeon).", "r²SCAN+rVV10 single point of a molecule in VASP, after a rough start in RPBE, 4 runs (2 to 5 atoms): 82 to 95 s each on 8 vCPUs (AMD EPYC, Intel Xeon).", "r²SCAN+rVV10 relaxation in VASP, with the learned potential PET-MAD choosing the steps, 10 runs (96 to 101 atoms): 210 to 859 s each on 32 vCPUs (AMD EPYC, Intel Xeon).", "relaxations with the learned potential PET-MAD and D3(BJ) (99 atoms): 523 s on 8 vCPUs (AMD EPYC).", "search for the step's paths with the learned potential PET-MAD and D3(BJ), 2 runs (101 atoms): 4,982 to 5,178 s each on 16 vCPUs (AMD EPYC, Intel Xeon).", "starts for a second search with the learned potential PET-MAD and D3(BJ), 2 runs (101 atoms): 375 to 614 s each on 8 vCPUs (AMD EPYC).", "searches for saddles and their ends with a learned potential, and not DFT, 2 runs (101 atoms): 82 to 232 s each on one shared H100.", "first guesses at the step's saddles with the learned potential PET-MAD and D3(BJ) (101 atoms): 439 s on 16 vCPUs (Intel Xeon).", "relaxations with a learned potential, and not DFT (96 atoms): 23 s on one shared H100.", "checks of the proposed structures with the learned potential PET-MAD and D3(BJ) (101 atoms): 49 s on 8 vCPUs (Intel Xeon).", "rev-vdW-DF2 single point of a molecule in VASP, after a rough start in RPBE, 2 runs (2 to 5 atoms): 32 to 82 s each on 8 vCPUs (AMD EPYC).", "RPBE single point of a molecule in VASP, after a rough start in RPBE, 2 runs (2 to 5 atoms): 15 to 48 s each on 8 vCPUs (AMD EPYC).", "HSE06-D3(BJ) single point of a molecule in VASP, after a rough start in RPBE, 2 runs (2 to 5 atoms): 27 to 30 s each on 8 vCPUs (AMD EPYC).", "rev-vdW-DF2 single point in VASP, after a rough start in RPBE, 5 runs (96 to 101 atoms): 112 to 2,101 s each on 16 vCPUs (AMD EPYC, Intel Xeon).", "RPBE single point in VASP, after a rough start in RPBE, 5 runs (96 to 101 atoms): 76 to 124 s each on 16 vCPUs (AMD EPYC, Intel Xeon).", "HSE06-D3(BJ) single point in VASP, after a rough start in RPBE, 5 runs (96 to 101 atoms): 179 to 288 s each on 32 vCPUs (AMD EPYC, Intel Xeon).", "r²SCAN+rVV10 force constants by finite differences in VASP, 5 runs (96 to 101 atoms): 1,325 to 4,026 s each on 32 vCPUs (AMD EPYC, Intel Xeon).", "r²SCAN+rVV10 force constants by finite differences in VASP, 2 runs (2 to 5 atoms): 323 to 644 s each on 8 vCPUs (AMD EPYC).", "r²SCAN+rVV10 search for saddles and their ends in VASP, with the learned potential PET-MAD choosing the steps (101 atoms): 2,014 s on 32 vCPUs (AMD EPYC).", "search for open lines to the bond with the learned potential PET-MAD and D3(BJ) (101 atoms): 865 s on 16 vCPUs (AMD EPYC)."]}